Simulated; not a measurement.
{"formula": "BiSbCl6", "space_group": "P1", "property": "orbital make-up of the electronic states", "method": {"name": "r²SCAN+rVV10, with Löwdin's projections of the states", "program": "our DFT code", "known_error": "In our tests on 61 crystals, our DFT code and VASP agreed within 0.05 eV on a centre and 1 point on a share nine times in ten, but another choice of orbitals often changes a share by 10 to 60% of itself, and typically moves a centre by 0.1 eV, or by 0.3 for an early metal's d and 0.7 for a metal's p."}, "notes": ["Our DFT code projects the states on free atoms' orbitals, made orthogonal by Löwdin's method, and our own script averages over energy, so counts and shares are approximate.", "A shell's centre is the mean energy of the middle 80% of its filled states, over all its element's atoms, and its marks are the means around their 10% and 90% points. Its count includes its share of the bonds, so a formally empty shell has one too.", "Energies are from the valence-band top, and states are counted down to −17 eV. A shell may have gaps between its marks, so its centre is a mean and needn't be a level. Weight in a distant band can pull a mark far out, and the centre too.", "The shares of the highest filled and the lowest empty state are means over any states that are degenerate with them. Those within 0.3 eV can differ, since a flatter band nearby can outweigh that state.", "The rest of the states lies in shells that aren't named, such as most elements' outer s, or in no orbital, as between the atoms.", "These states are calculated without spin–orbit coupling, which would split Bi 6p and Sb 5p.", "The remaining notes are on the crystal's structure and ground state.", "Without spin–orbit coupling, the gap in r²SCAN+rVV10 of a compound of Pb, Bi or Po can be far wider than the real one, as it is in PbTe and Bi₂Te₃.", "With spin–orbit coupling a gap in r²SCAN+rVV10 is usually too narrow, so it needn't be nearer the real one than the gap without."], "caution": "The crystal's structure or ground state is in some doubt; see the notes after the results.", "structure": {"cell": {"a": 5.525, "b": 5.758, "c": 8.477, "alpha": 108.88, "beta": 96.62, "gamma": 106.8}, "sites": [["Bi", "1a", 0, 0, 0], ["Sb", "1a", 0.9864, 1.0505, 0.506], ["Cl", "1a", 0.1258, 0.3788, 0.8963], ["Cl", "1a", 0.193, 0.3447, 0.3041], ["Cl", "1a", 0.5461, 1.0242, 0.9839], ["Cl", "1a", 0.411, 0.0333, 0.5504], ["Cl", "1a", 0.8416, 0.6981, 0.623], ["Cl", "1a", 0.8132, 0.7033, 0.2236]], "relaxed_in": "r²SCAN+rVV10", "starting_structure": "a calculated one from the Open Quantum Materials Database"}, "values": {"filled_shells": {"Bi 6s": {"electrons_per_atom": 1.9, "centre_eV": -9.27, "lower_mark_eV": -13.7, "upper_mark_eV": -2.6}, "Bi 6p": {"electrons_per_atom": 1.8, "centre_eV": null, "lower_mark_eV": null, "upper_mark_eV": -1.9}, "Sb 5s": {"electrons_per_atom": 1.9, "centre_eV": -7.01, "lower_mark_eV": -13.0, "upper_mark_eV": -0.4}, "Sb 5p": {"electrons_per_atom": 2.0, "centre_eV": null, "lower_mark_eV": null, "upper_mark_eV": -1.3}, "Cl 3p": {"electrons_per_atom": 5.4, "centre_eV": -1.86, "lower_mark_eV": -3.9, "upper_mark_eV": -0.7}}, "shares_within_0.3_eV_of_the_valence_band_top_percent": {"Cl 3p": 72, "Sb 5s": 17, "Sb 5p": 9, "the rest": 1}, "shares_within_0.3_eV_of_the_conduction_band_bottom_percent": {"Bi 6p": 63, "Cl 3p": 15, "Sb 5p": 7, "Bi 6s": 1, "the rest": 14}, "shares_of_the_highest_filled_state_percent": {"Cl 3p": 70, "Sb 5s": 20, "Sb 5p": 9, "the rest": 1}, "shares_of_the_lowest_empty_state_percent": {"Bi 6p": 64, "Cl 3p": 13, "Sb 5p": 8, "Bi 6s": 1, "the rest": 14}}, "ground_state": {"method": "r²SCAN+rVV10", "program": "our DFT code", "energy_above_hull_meV_per_atom": 47, "magnetic_order": "none"}, "notes_on_the_results": {"notes": ["Part of Bi 6p lies far down, among the s bands, which pull its lower mark down to −14.3 eV, and can pull its centre too, which comes out at −4.64 eV, so neither is given as a value.", "Part of Sb 5p lies far down, among the s bands, which pull its lower mark down to −14.5 eV, and can pull its centre too, which comes out at −4.64 eV, so neither is given as a value.", "The remaining notes are on the crystal's structure and ground state.", "The crystal's relaxation moved far from the starting structure."]}, "run_times": {"this_property": ["Our DFT code, r²SCAN+rVV10 single point with density of states (8 atoms, 100 k-points, 847-point k-mesh for the density of states): 98 s on 16 vCPUs (Intel Xeon)."]}}